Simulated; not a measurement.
{"formula": "C17H20F2N4O3S", "space_group": "P1", "property": "refractive index and optical absorption", "method": {"name": "r²SCAN+rVV10 by independent particles, moved to HSE06's gap, without excitons, local fields, phonons or spin–orbit coupling", "program": "dft", "known_error": "In our tests on three crystals of molecules or rare-gas atoms the refractive index was 6 to 9% too high, partly because their relaxed cells are denser than the measured ones."}, "notes": ["Local fields, which are strong in a molecule or a molecular ion, would lower the index most along its bonds, and can halve the birefringence, though they hardly changed a carbonate's.", "The onsets rest on HSE06's gap, which is too narrow in such crystals, and leave out excitons, which lower a real edge and so take back much of that error, or reverse it. In our two tests, that gap lay 0.3 and 0.4 eV above the measured edge of absorption.", "Coordinates of k are in the reciprocal axes of the conventional cell.", "The remaining notes are on the crystal's structure and ground state.", "In a crystal of molecules, the gap in r²SCAN+rVV10 was typically 35 to 45% narrower than by G₀W₀ in our tests."], "values": {"refractive_index_at_long_wavelengths": 1.69, "electronic_permittivity": 2.87, "refractive_index_at_589_nm": 1.72, "refractive_index_at_589_nm_by_polarisation": {"at 50° from c": 1.62, "at 18° from a": 1.73, "at 42° from b": 1.81}, "birefringence_at_long_wavelengths": 0.174, "birefringence_at_589_nm": 0.192, "abbe_number": 37, "onset_of_direct_absorption_at_1_per_μm_eV": 4.62, "onset_above_band_gap_eV": 0.4, "onset_of_direct_absorption_at_10_per_μm_eV": 5.54, "direct_absorption_at_589_nm_per_μm": 0, "efficiency_of_an_ideal_solar_cell_0.5_μm_thick_by_direct_absorption_percent": 0.0}, "structure": {"cell": {"a": 5.895, "b": 6.609, "c": 11.601, "alpha": 90.75, "beta": 87.62, "gamma": 66.5}, "sites": [["C", "1a", 0, 0, 0], ["C", "1a", 0.014, 0.6205, 0.1362], ["C", "1a", 0.0721, 0.2619, 0.2635], ["C", "1a", 0.0976, 0.2699, 0.7395], ["C", "1a", 0.123, 0.4075, 0.1954], ["C", "1a", 0.1611, 0.5208, 0.6019], ["C", "1a", 0.1668, 0.14, 0.8471], ["C", "1a", 0.1949, 0.7652, 0.9807], ["C", "1a", 0.2129, 0.4064, 0.703], ["C", "1a", 0.3771, 0.3036, 0.1646], ["C", "1a", 0.3774, 0.9102, 0.8202], ["C", "1a", 0.4303, 0.7782, 0.9293], ["C", "1a", 0.4556, 0.4371, 0.083], ["C", "1a", 0.4893, 0.958, 0.4728], ["C", "1a", 0.8731, 0.3613, 0.5666], ["C", "1a", 0.9247, 0.2473, 0.6677], ["C", "1a", 0.9881, 0.4976, 0.5311], ["H", "1a", 0.0631, 0.088, 0.0636], ["H", "1a", 0.124, 0.6817, 0.9167], ["H", "1a", 0.2308, 0.2288, 0.9103], ["H", "1a", 0.2567, 0.6246, 0.5776], ["H", "1a", 0.3055, 0.8281, 0.7573], ["H", "1a", 0.3532, 0.1154, 0.5074], ["H", "1a", 0.4949, 0.3584, -0.0041], ["H", "1a", 0.5017, 0.8586, 0.9936], ["H", "1a", 0.5338, 0.8307, 0.5372], ["H", "1a", 0.5746, 0.6149, 0.9078], ["H", "1a", 0.5709, 0.006, 0.699], ["H", "1a", 0.6212, 0.4594, 0.1078], ["H", "1a", 0.6573, -0.0268, 0.4396], ["H", "1a", 0.683, 0.9852, 0.8264], ["H", "1a", 0.8316, 0.1417, 0.6916], ["H", "1a", 0.8227, 1.0017, 0.0323], ["H", "1a", 0.8981, 0.6084, 0.066], ["H", "1a", 0.8985, 0.7606, 0.1923], ["H", "1a", 0.9063, 0.2624, 0.3065], ["H", "1a", 0.9479, 0.5805, 0.45], ["O", "1a", 0.1253, 0.8707, 0.3947], ["O", "1a", 0.5509, 0.6781, 0.3031], ["O", "1a", 0.9523, 0.1159, 0.8947], ["N", "1a", 0.2369, 0.6502, 0.0888], ["N", "1a", 0.2952, 0.0805, 0.2673], ["N", "1a", 0.4872, 0.1068, 0.208], ["N", "1a", 0.606, 0.9138, 0.7705], ["S", "1a", 0.3617, 0.869, 0.358], ["F", "1a", 0.3875, 0.4267, 0.7689], ["F", "1a", 0.7028, 0.3372, 0.4993]], "relaxed_in": "r²SCAN+rVV10", "starting_structure": "a measured one from the Crystallography Open Database"}, "ground_state": {"method": "r²SCAN+rVV10", "program": "dft", "energy_above_hull_meV_per_atom": 305, "magnetic_order": "none"}, "notes_on_the_results": {"notes": ["Every transition is moved up by 1.03 eV, which makes the least direct gap 4.32 eV, as in HSE06. The band gap in HSE06 is 4.22 eV, and without phonons nothing is absorbed between the two.", "The transition across r²SCAN+rVV10's least direct gap, at the zone-boundary point k = (0, 0.5, −0.5), is forbidden or nearly so: its Kane energy 2|p|²/m is under 0.01 eV. The first transition at that point whose mean Kane energy is 1 eV or more lies 1.25 eV higher.", "Some polarisation reaches 1 per μm at 4.34 eV, and at 4.68 eV all of them do, a spread of 0.35 eV. The first polarisation lies at 38° from b and the last at 41° from c, 88° apart. In between, the strongest absorption falls back to 0.16 per μm, at 4.58 eV.", "Up to 11 eV, the mean ε₂, smoothed by 0.1 eV, has 5 peaks, of which the lowest in energy and the most prominent are 0.35 at 5.1 eV, 2.0 at 5.6 eV, 4.4 at 6.4 eV and 1.9 at 7.1 eV.", "The remaining notes are on the crystal's structure and ground state.", "Its volume ends 6% smaller than in the measured structure from which it began. The calculation leaves out thermal and zero-point expansion."]}, "run_times": {"this_property": ["HSE06 single point with band energies (47 atoms, 18 k-points, bands at 6 k-points): 34 s on 16 vCPUs (AMD EPYC).", "r²SCAN+rVV10 single point with independent-particle optics (47 atoms, 48 k-points, 24-point k-mesh for the optics, 179 bands, k·p interpolation between the k-points): 42 s on 16 vCPUs (AMD EPYC).", "r²SCAN+rVV10 single point with independent-particle optics (47 atoms, 48 k-points, 1 k-point for the optics, 64 empty bands): 34 s on 16 vCPUs (AMD EPYC).", "Together these used 29 vCPU-minutes."]}}